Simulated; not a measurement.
{"step": "Ge• + HCl → Ge–Cl + H", "site": "a dangling bond on Ge, backed by two Si and one Ge", "place": "1.4 Å into the Si₀.₂₅Ge₀.₇₅ from interface 1, relaxed Si₀.₂₅Ge₀.₇₅(001) under SiO₂", "stack": "SiO₂ on relaxed Si₀.₂₅Ge₀.₇₅(001)", "series": ["a molecule that passivates one dangling bond and frees an H atom (at H107, a dangling bond on Ge, backed by two Si and one Ge) in a stack of SiO₂ on relaxed Si₀.₂₅Ge₀.₇₅(001), by the molecule", "the step X• + HCl → X–Cl + H (X is the site's own atom), at the dangling bonds in a stack of SiO₂ on relaxed Si₀.₂₅Ge₀.₇₅(001)"], "model": "The clean cell has 212 atoms and is 11.2 × 11.2 Å in the plane. It repeats 18 Å of Si₀.₂₅Ge₀.₇₅ and 12 Å of amorphous SiO₂, with no vacuum. In the plane the Si₀.₂₅Ge₀.₇₅ has r²SCAN's lattice constant (a = 5.611 Å). The alloy is ordered, but its atoms that bond to the film's anions are all Si, and those that bear H are Ge. Its band edges are those of a 16-atom cell of another order, which in r²SCAN lay within 0.06 eV (about 10% of the gap) of the mean of six random 64-atom ones. The film is one small, fully bonded network of about 2.2 g/cm³, which stands in for the glass. The channel's atoms with one, two and three bonds to O number 5, 2 and 1 at interface 1, and 4, 3 and 2 at interface 2. The cell has the bonds of a model of SiO₂ on relaxed Si₀.₅Ge₀.₅(001). That is one of 48 networks that were annealed by switching bonds under a model of springs, with four H atoms on chosen sorts of site. The learned potential PET-MAD relaxed the lowest, and r²SCAN chose among eight for a low energy, a clean gap, a small field in the channel and a usual density. The cell was aged until 47 anneals and pushes with PET-MAD proposed nothing that r²SCAN put 0.01 eV lower. r²SCAN then relaxed its atoms and its period. A real interface has many local structures, and this is only one. The alloy's order has two planes of pure Ge and two of half Ge in turn, which a trend with depth will follow.", "method": "Plane-wave PAW DFT in our DFT code, with waves that fade out about a cutoff of 510 eV and end at 561, the one k-point (¼, ¼, ¼) and 0.01 eV of Gaussian smearing. A model of springs sketched routes for this step, with its possible partners and the sides from which they meet. A learned potential followed those, and proposed 4 routes. The meta-GGA r²SCAN took a single point at each one's top, and relaxed the ends of each, with all atoms free in a fixed lattice. It ran a climbing-image nudged elastic band of five inner images on 4 of them, and the one with about the lowest top is given, with a preference for the named bonds and for low ends. The screened hybrid HSE06 then relaxed that route's ends and band again. The values in the double range-separated hybrid HISS and the long-range corrected hybrid LC-ωPBE are single points on HSE06's structures. The values in r²SCAN+rVV10 and the GGA RPBE are single points on r²SCAN's structures. The periodic images of each stage's fitted dipole are removed by this study's own model of layered dielectrics. Every functional's start, top and end were solved with a search for lower electronic states. This is one step at one site of one model, and another mechanism can be lower. The energies have no vibrations, tunnelling or temperature.", "known_errors": "Against 10 measured activation energies of H₂'s reaction with dangling bonds and of the H's loss, with zero-point terms, HSE06 was 0.35 eV off on average (16% of their size). That missed our marks, but beat predicting no change between like cases. The others' mean misses were: HISS 0.36 eV (17%), r²SCAN 0.39 eV (18%). At the Si and Ge of a channel, its barriers counted from H₂ in the gas were on average 0.33 eV too low (21%), and its energies to free an H atom 0.48 eV too high (18%). Some of the measured barriers count from H₂ dissolved in the oxide, which could move that first error by 0.1 eV (6%) either way. Those are all in Si, SiGe, SiC or SiO₂, and no other material's, passivant's or step's energy was checked. In 162 cases drawn at random, a wider search from another seed found a top over 0.1 eV lower in r²SCAN for 11, by up to 1.05 eV (65% of its barrier). In 124 cases, VASP's r²SCAN barrier on the same structures differed by 0.01 eV on average (0.9%). A site alone was relaxed once from the clean stack's structure, with no search for lower forms. ", "notes": ["In HSE06 and r²SCAN the H that is given off ends bonded to Si92, and not as a free atom."], "conventions": "The reaction energy is the end's less the start's. Each is this route's own local minimum, with the reactants or the products side by side, and their lowest form can lie well under it. Atoms keep their numbers in the clean stack, but for added ones and the site's own H, which follow those, and z runs across the layers. Each near atom is given in one periodic image, so a bond may cross the cell's edge. An IAO charge is an atom's charge in our DFT code's intrinsic atomic orbitals.", "bonds_in_HSE06": {"broken": ["Ge83–Si92", "Cl213–H214"], "formed": ["Si92–H214", "Ge100–Cl213"]}, "barrier_eV": {"HSE06": 0.89, "HISS": 1.11, "LC-ωPBE": 1.29, "r²SCAN": 0.89, "r²SCAN+rVV10": 0.9, "RPBE": 0.67}, "reverse_barrier_eV": {"HSE06": 1.07, "HISS": 1.23, "LC-ωPBE": 1.37, "r²SCAN": 1.08, "r²SCAN+rVV10": 1.08, "RPBE": 0.94}, "reaction_energy_eV": {"HSE06": -0.17, "HISS": -0.12, "LC-ωPBE": -0.08, "r²SCAN": -0.19, "r²SCAN+rVV10": -0.17, "RPBE": -0.28}, "eV over the neutral dangling bond alone and HCl in the gas": {"start": {"HSE06": 0.85, "HISS": 0.71, "LC-ωPBE": 0.75, "r²SCAN": 0.57, "r²SCAN+rVV10": 0.27, "RPBE": 1.55}, "top": {"HSE06": 1.74, "HISS": 1.82, "LC-ωPBE": 2.04, "r²SCAN": 1.46, "r²SCAN+rVV10": 1.17, "RPBE": 2.22}, "end": {"HSE06": 0.67, "HISS": 0.59, "LC-ωPBE": 0.67, "r²SCAN": 0.38, "r²SCAN+rVV10": 0.1, "RPBE": 1.27}}, "eV over the neutral passivated site alone and a free H atom": {"start": {"HSE06": -0.81, "HISS": -0.81, "LC-ωPBE": -0.76, "r²SCAN": -0.96, "r²SCAN+rVV10": -1.03, "RPBE": -0.69}, "top": {"HSE06": 0.08, "HISS": 0.29, "LC-ωPBE": 0.54, "r²SCAN": -0.07, "r²SCAN+rVV10": -0.13, "RPBE": -0.03}, "end": {"HSE06": -0.98, "HISS": -0.93, "LC-ωPBE": -0.84, "r²SCAN": -1.15, "r²SCAN+rVV10": -1.21, "RPBE": -0.97}}, "reaction_energy_between_the_separated_parts_eV": {"HSE06": 1.66, "HISS": 1.53, "LC-ωPBE": 1.51, "r²SCAN": 1.53, "r²SCAN+rVV10": 1.3, "RPBE": 2.24}, "agreement_of_the_functionals": {"spread_of_the_barrier": "0.62 eV, or 70% of HSE06's barrier", "all_give_the_reaction_energy_one_sign": true}, "paths": {"HSE06": {"distance_along_it_angstrom": [0.0, 2.17, 4.11, 6.45, 8.06, 9.49, 11.39], "uncorrected_energy_eV": [0.0, 0.15, 0.11, 0.89, 0.18, 0.12, -0.17], "lengths_angstrom": {"Ge83–Si92": [2.4, 2.4, 2.4, 2.38, 2.33, 2.35, 2.97], "Si92–H214": [4.66, 3.27, 4.18, 2.52, 1.93, 2.29, 1.51], "Ge100–Cl213": [3.51, 3.58, 3.14, 2.47, 2.2, 2.2, 2.23], "Cl213–H214": [1.28, 1.31, 1.28, 1.44, 2.49, 2.7, 2.82]}}, "r²SCAN": {"distance_along_it_angstrom": [0.0, 1.85, 3.51, 5.82, 7.4, 9.21, 11.06], "uncorrected_energy_eV": [0.0, 0.25, 0.15, 0.89, 0.25, 0.11, -0.18], "lengths_angstrom": {"Ge83–Si92": [2.4, 2.4, 2.4, 2.39, 2.34, 2.35, 2.93], "Si92–H214": [4.74, 3.1, 4.18, 2.53, 1.88, 2.39, 1.52], "Ge100–Cl213": [3.55, 3.56, 3.16, 2.49, 2.21, 2.22, 2.23], "Cl213–H214": [1.29, 1.28, 1.29, 1.46, 2.53, 2.83, 2.82]}}}, "hydrogen's_vibrations_in_r²SCAN": {"moving_atoms_with_all_others_held": ["H214"], "harmonic_modes_per_cm": {"start": [313, 569, 2795], "top": ["214i", 492, 953], "end": [576, 760, 1965]}, "zero_point_energy_to_add_eV": {"barrier": {"H": -0.138, "D": -0.098}, "reverse_barrier": {"H": -0.115, "D": -0.081}, "reaction_energy": {"H": -0.023, "D": -0.016}}}, "rates": {"about": "Estimates as (kT/h) exp(−barrier/kT), with any zero-point term above, and with no entropy or tunnelling. They are for atoms that already lie as at that end, so the supply of a reactant isn't in them. A barrier under 0.15 eV has none, nor has a path with no top between its ends, or an end that is held or that lies over a dip. The isotope ratio is from the harmonic partition functions of the modes above. An error of 0.1 eV is a factor of 18 at 125 °C, and of 6 at 400 °C.", "forward at 125 °C": {"log10_per_second": {"HSE06": 3.4, "HISS": 0.6, "LC-ωPBE": -1.7, "r²SCAN": 3.4, "r²SCAN+rVV10": 3.3, "RPBE": 6.2}, "spread_in_decades": 7.9, "rate_over_that_with_D_for_every_moving_H": 3.7}, "forward at 400 °C": {"log10_per_second": {"HSE06": 7.5, "HISS": 5.9, "LC-ωPBE": 4.5, "r²SCAN": 7.5, "r²SCAN+rVV10": 7.4, "RPBE": 9.2}, "spread_in_decades": 4.7, "rate_over_that_with_D_for_every_moving_H": 2.3}, "reverse at 125 °C": {"log10_per_second": {"HSE06": 0.8, "HISS": -1.2, "LC-ωPBE": -3.0, "r²SCAN": 0.7, "r²SCAN+rVV10": 0.7, "RPBE": 2.5}, "spread_in_decades": 5.5, "rate_over_that_with_D_for_every_moving_H": 2.7}, "reverse at 400 °C": {"log10_per_second": {"HSE06": 6.0, "HISS": 4.8, "LC-ωPBE": 3.8, "r²SCAN": 5.9, "r²SCAN+rVV10": 5.9, "RPBE": 7.0}, "spread_in_decades": 3.2, "rate_over_that_with_D_for_every_moving_H": 1.9}}, "electrons_in_HSE06": {"gap of Si₀.₂₅Ge₀.₇₅, eV": 0.83, "start": {"iao_charges": {"Cl213": -0.16, "H214": 0.23, "Ge100": -0.04}, "hirshfeld_spins": {"Ge100": 0.52}, "localised orbitals over the valence edge of Si₀.₂₅Ge₀.₇₅": [{"eV": -0.32, "spin": "up", "filling": 1.0, "largest_shares": {"Ge100": 0.38}}, {"eV": 0.97, "spin": "down", "filling": 0.0, "largest_shares": {"Ge100": 0.33, "Si92": 0.06, "Si97": 0.05}}]}, "top": {"iao_charges": {"Cl213": -0.08, "H214": 0.1, "Ge100": 0.13}, "hirshfeld_spins": {"Cl213": 0.16, "Si99": 0.14, "H214": 0.1, "Si92": 0.1}, "localised orbitals over the valence edge of Si₀.₂₅Ge₀.₇₅": [{"eV": 0.54, "spin": "up", "filling": 1.0, "largest_shares": {"H214": 0.15, "Cl213": 0.12, "Si92": 0.09, "Si99": 0.08}}]}, "end": {"iao_charges": {"Cl213": -0.29, "H214": -0.09, "Ge100": 0.2}, "hirshfeld_spins": {"Ge83": 0.37, "Si92": 0.07}}}, "ends_in_HSE06": {"start": [{"atom": "Cl213", "bonds_angstrom": {"H214": 1.284}}, {"atom": "H214", "bonds_angstrom": {"Cl213": 1.284}}, {"atom": "Ge100", "bonds_angstrom": {"Si92": 2.389, "Si97": 2.455, "Ge93": 2.464}, "bond_angles_degrees": [104.4, 107.5, 118.6]}], "end": [{"atom": "Cl213", "bonds_angstrom": {"Ge100": 2.226}}, {"atom": "H214", "bonds_angstrom": {"Si92": 1.512}}, {"atom": "Ge100", "bonds_angstrom": {"Cl213": 2.226, "Si92": 2.377, "Si97": 2.446, "Ge93": 2.5}, "bond_angles_degrees": [84.6, 92.3, 109.6, 119.5, 119.8, 127.3]}]}, "near_atoms_in_HSE06_angstrom": {"start": {"H214": [-0.41, -0.47, 2.33], "Cl213": [-0.37, 0.61, 1.63], "Si99": [-1.23, -1.49, -0.96], "O182": [-1.04, -1.9, 0.63], "Ge100": [1.71, 1.19, -1.13], "Si92": [0.63, -0.64, -2.21], "O195": [-0.19, 3.14, 0.59], "Si97": [0.01, 2.96, -1.06], "O154": [-3.4, 0.71, 0.47], "Si113": [-1.74, -2.77, 1.8], "Ge83": [-0.63, 0.74, -3.72], "Si117": [1.01, 3.61, 1.57], "O185": [2.13, -1.6, 3.31], "O156": [3.19, 0.54, 2.34], "O190": [-1.35, -2.14, 3.24], "O183": [2.38, 3.49, 0.72], "O165": [1.24, 2.9, 2.98], "O189": [1.18, -4.18, 0.25], "O203": [1.2, 0.67, 4.23], "Si124": [2.51, -0.09, 3.68], "O201": [4.46, -0.65, 0.3], "Ge84": [2.1, -2.03, -3.52], "O198": [-1.04, 2.36, 4.08], "Si132": [0.57, 2.17, 4.24], "Ge93": [3.73, 2.15, -2.17], "O196": [-3.08, 0.77, 3.99], "Ge95": [3.53, -3.3, -2.02], "Si98": [2.21, -4.94, -0.82], "Si134": [-1.45, -2.34, 4.85]}, "top, those over 0.1 Å from the start": {"H214": [0.0, 0.0, 0.0], "Cl213": [1.16, 0.31, 0.8], "Si99": [-1.24, -1.3, -0.88], "O182": [-1.21, -1.66, 0.74], "Ge100": [1.64, 1.24, -1.44], "Si92": [0.55, -0.66, -2.36], "O195": [-0.26, 2.97, 0.52], "Si97": [-0.07, 2.99, -1.13], "O154": [-3.32, 0.8, 0.44], "Si113": [-1.78, -2.66, 1.86], "Ge83": [-0.68, 0.78, -3.81], "Si117": [0.91, 3.56, 1.49], "O185": [2.09, -1.67, 3.19], "O156": [3.32, 0.54, 2.47], "O183": [2.29, 3.49, 0.65], "O189": [1.24, -4.12, 0.32], "Si124": [2.51, -0.19, 3.68], "O198": [-1.04, 2.2, 4.02], "O196": [-3.18, 0.75, 4.01]}, "end, those over 0.1 Å from the start": {"H214": [1.65, -1.65, -0.82], "Cl213": [1.08, 0.57, 0.81], "Si99": [-1.26, -1.39, -0.93], "O182": [-1.19, -1.58, 0.71], "Ge100": [1.55, 1.26, -1.25], "Si92": [0.87, -0.93, -1.89], "O195": [-0.32, 3.14, 0.51], "Si97": [-0.11, 3.06, -1.13], "O154": [-3.28, 0.82, 0.41], "Si113": [-1.78, -2.58, 1.82], "Si117": [0.87, 3.63, 1.5], "O185": [2.12, -1.61, 3.14], "O156": [3.39, 0.59, 2.48], "O190": [-1.41, -2.07, 3.3], "O183": [2.25, 3.58, 0.65], "O165": [1.14, 2.94, 2.92], "O203": [1.23, 0.65, 4.12], "Ge84": [2.1, -2.03, -3.64], "O198": [-1.04, 2.19, 4.03], "O196": [-3.21, 0.77, 4.0]}}, "other_routes_in_r²SCAN": ["Its top lies 0.63 eV under the given one's, and in it Ge83–Si92 also breaks, Si92–Cl213 also forms and Ge100–Cl213 doesn't change as named.", "Its top lies 0.13 eV over the given one's.", "Its top lies 0.17 eV over the given one's."], "run_times": ["r²SCAN relaxation in our DFT code (212 atoms): 55 s on 16 vCPUs (AMD EPYC).", "r²SCAN single point with a search for lower states in our DFT code, 6 runs (211 to 213 atoms): 140 to 443 s each on 16 vCPUs (AMD EPYC, Intel Xeon).", "sketches of the reaction's routes from a model of springs: 4 s on 2 vCPUs (AMD EPYC).", "searches for saddles and their ends with a learned potential, and not DFT (213 atoms): 43 s on one shared H100.", "r²SCAN single point in our DFT code, 4 runs (213 atoms): 134 to 199 s each on 16 vCPUs (AMD EPYC 9755, Intel Xeon 6975P-C).", "r²SCAN relaxation of a reaction's end in our DFT code, 10 runs (211 to 213 atoms): 112 to 503 s each on 16 vCPUs (AMD EPYC, Intel Xeon, Intel Xeon 6975P-C).", "r²SCAN elastic band in our DFT code, 4 runs (213 atoms): 1,523 to 3,366 s each on 32 vCPUs (AMD EPYC, AMD EPYC 9755, Intel Xeon).", "HSE06 relaxation in our DFT code (212 atoms): 328 s on 16 vCPUs (AMD EPYC).", "HSE06 single point with a search for lower states in our DFT code, 2 runs (211 to 212 atoms): 38 to 40 s each on one H200.", "HSE06 relaxation of a reaction's end in our DFT code, 2 runs (213 atoms): 799 to 804 s each on 32 vCPUs (AMD EPYC, Intel Xeon).", "HSE06 elastic band in our DFT code (213 atoms): 12,506 s on 32 vCPUs (Intel Xeon).", "HSE06 single point with a search for lower states in our DFT code, 4 runs (212 to 213 atoms): 616 to 2,421 s each on 32 vCPUs (AMD EPYC, Intel Xeon).", "HSE06 relaxation of a reaction's end in our DFT code (211 atoms): 20 s on one H200.", "HSE06 relaxation of a reaction's end in our DFT code (212 atoms): 396 s on 16 vCPUs (AMD EPYC).", "HISS single point with a search for lower states in our DFT code, 4 runs (212 to 213 atoms): 625 to 2,807 s each on 32 vCPUs (AMD EPYC, Intel Xeon).", "HISS single point with a search for lower states in our DFT code (212 atoms): 64 s on one H100.", "HISS single point with a search for lower states in our DFT code (211 atoms): 68 s on one H200.", "RPBE single point with a search for lower states in our DFT code, 6 runs (211 to 213 atoms): 89 to 394 s each on 16 vCPUs (AMD EPYC, Intel Xeon).", "r²SCAN+rVV10 single point with a search for lower states in our DFT code, 6 runs (211 to 213 atoms): 110 to 437 s each on 16 vCPUs (AMD EPYC, Intel Xeon).", "LC-ωPBE single point with a search for lower states in our DFT code, 4 runs (212 to 213 atoms): 1,858 to 6,505 s each on 32 vCPUs (AMD EPYC, Intel Xeon).", "LC-ωPBE single point with a search for lower states in our DFT code, 2 runs (211 to 212 atoms): 75 s each on one H200.", "r²SCAN displacements of hydrogen in our DFT code, 3 runs (213 atoms): 478 to 675 s each on 16 vCPUs (Intel Xeon)."]}